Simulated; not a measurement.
{"formula": "Ag4BiSb", "space_group": "F-43m", "property": "Bader charges", "method": {"name": "r²SCAN, with Bader's analysis of the density", "program": "our DFT code", "known_error": "In our tests on over 100 crystals, our DFT code's and VASP's mean charges of an element differed by 0.01 e in the median, and by about 0.3 e at most, in perchlorates, where our DFT code's match a calculation with all the electrons."}, "notes": ["A Bader charge is not an oxidation state: in a salt it's usually smaller, and in an alloy it also counts how the atoms share the space.", "Our own script averages the atoms' charges, and gives any maximum of the density on a bond between two like atoms of a non-metal or metalloid to those atoms.", "Electrons between the atoms, as in an electride, count as an atom's unless the density has a maximum there.", "The values leave out spin–orbit coupling."], "values": {"mean_charges_e": {"Ag": -0.07, "Bi": 0.29, "Sb": 0.0}, "mean_basin_volumes_Å3": {"Ag": 18.6, "Bi": 26.3, "Sb": 26.9}}, "structure": {"cell": {"a": 7.99}, "sites": [["Ag", "16e", 0.625, 0.625, 0.625], ["Bi", "4a", 0, 0, 0], ["Sb", "4c", 0.25, 0.25, 0.25]], "relaxed_in": "r²SCAN", "starting_structure": "a calculated one from the Alexandria database"}, "ground_state": {"method": "r²SCAN", "program": "our DFT code", "energy_above_hull_meV_per_atom": 154, "magnetic_order": "none"}, "run_times": {"this_property": ["Our DFT code, r²SCAN single point with Bader charges (6 atoms, 9×9×9 k-mesh): 19 s on 4 vCPUs (Intel Xeon)."]}}